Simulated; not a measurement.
{"formula": "NaMn2GaSe4", "space_group": "Pmn2_1", "property": "electric field gradients and quadrupole couplings", "method": {"name": "r²SCAN+rVV10", "program": "dft", "known_error": "In our tests on 74 crystals, none a known magnet or with a U, 83 quadrupole couplings lay typically 10% from the measured ones, but small ones can be far off, and in four salts with nearly degenerate d orbitals Fe's Mössbauer splittings were mostly 1.6 to 3 times too large."}, "notes": ["The gradients are for atoms at rest. Vzz is the tensor's principal value of largest size. A coupling is the size of eQVzz/h, for the isotope's tabulated quadrupole moment Q (Stone, IAEA, INDC(NDS)-0833, 2021). A site's number counts its element's sites in the structure's order.", "The gradients are those of the magnetic state, whose order, uneven filling of the orbitals or slight distortion can give a site a gradient or an asymmetry that the structure's symmetry forbids. Where it makes a site's atoms differ, the largest is given. An NQR line leaves out the hyperfine field of that order, which would split it.", "The remaining notes are on the crystal's structure and ground state.", "Without a U, the gap in r²SCAN+rVV10 of a compound with moments on an open d shell can be several times too narrow.", "r²SCAN+rVV10 can choose the wrong magnetic order, or give one to a crystal that really has none."], "caution": "Some of these results are doubtful; see the notes after them.", "values": {"sites": {"Na": {"Vzz_1e21_V_per_m2": -0.35, "asymmetry": 0.52, "isotope": "23Na", "quadrupole_coupling_size_MHz": 0.886, "highest_NQR_line_MHz": 0.462}, "Mn": {"Vzz_1e21_V_per_m2": 1.59, "asymmetry": 0.5, "isotope": "55Mn", "quadrupole_coupling_size_MHz": 12.7, "highest_NQR_line_MHz": 3.63}, "Ga": {"Vzz_1e21_V_per_m2": 0.42, "asymmetry": 0.85, "Vzz_axis": "at 86° to its shortest bond (to Se)", "isotope": "69Ga", "quadrupole_coupling_size_MHz": 1.74, "highest_NQR_line_MHz": 0.97}, "Se1": {"Vzz_1e21_V_per_m2": 17.8, "asymmetry": 0.8}, "Se2": {"Vzz_1e21_V_per_m2": 17.7, "asymmetry": 0.92}, "Se3": {"Vzz_1e21_V_per_m2": 17.8, "asymmetry": 0.65}}}, "structure": {"cell": {"a": 8.693, "b": 7.011, "c": 6.733}, "sites": [["Na", "2a", 0, 0.1631, 0], ["Mn", "4b", 0.2466, 0.329, 0.4926], ["Ga", "2a", 0, 0.8178, 0.4896], ["Se", "2a", 0, 0.1516, 0.5781], ["Se", "2a", 0, 0.7827, 0.1335], ["Se", "4b", 0.2251, 0.6659, 0.6199]], "relaxed_in": "r²SCAN+rVV10", "starting_structure": "a calculated one from the Alexandria database"}, "ground_state": {"method": "r²SCAN+rVV10", "program": "dft", "energy_above_hull_meV_per_atom": 34, "magnetic_order": "antiferromagnetic"}, "notes_on_the_results": {"notes": ["By Löwdin's projections, Ga's p orbital along the axis of Vzz holds 0.58 electrons, and the two across it 0.58 each on average. These counts move charge from anions to cations, so they compare only between sites with like neighbours, and to about 0.03 electron. In our tests an imbalance of under 0.2 electron followed the gradient poorly.", "Where the asymmetry is near 1, Vzz's sign and axis say little."]}, "run_times": {"this_property": ["r²SCAN+rVV10 single point with electric field gradients (16 atoms, 96 k-points, spin-polarised): 95 s on 16 vCPUs (Intel Xeon).", "r²SCAN+rVV10 single point (16 atoms, 96 k-points, spin-polarised): 2.3 min on 16 vCPUs (Intel Xeon).", "Together these used 63 vCPU-minutes."]}}